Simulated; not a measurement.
{"property": "core-level binding energies and their shifts (XPS)", "surface": "Ir(111), with a quarter layer of O in fcc hollows (2×2)", "species": "MoOCl4 (tetrachlorooxomolybdenum), adsorbed whole. Its Mo is bonded to 1 O of the surface; 2 of its Cl are each bonded to 1 Ir of the surface. Within the slab 2 Ir–O bonds opened.", "structure_from": "r²SCAN+rVV10 in our DFT code relaxed it, after a search with a learned potential. It's the lowest structure found in which the adsorbate stays whole, but the search also met a lower product of a reaction. In that functional it lies at -2.80 eV from the clean slab and the free adsorbate.", "series": ["Core levels after adsorption of compounds of Mo on Ir(111), with a quarter layer of O in fcc hollows (2×2), changing the ligands", "Core levels after adsorption of MoOCl4 on metals with adsorbed O, changing the metal, with its usual cover of O"], "slab": "The slab was cut from the bulk crystal, with 4 atomic layers. The lowest 2 are held at the bulk's places. Here its cell has 64 Ir, 5 O, Mo and 4 Cl in all, on 1.02 nm², which makes 0.98 of the added species per nm².", "definition": "A binding energy is the energy that takes one electron out of that atom's core shell, with the other electrons relaxed and the nuclei held, as in the main line of an X-ray photoelectron spectrum (XPS). It counts from the Fermi level. For a shift from a gas, the clean face's work function is added. A shift is this line less the other, so that a positive one is a higher binding energy. Its initial-state part is the change in the depth of the shell's Kohn–Sham level without a hole, and its final-state part is the rest, which is negative where the hole is better screened. Satellites, multiplets and vibrations are left out.", "method": "Plane-wave PAW DFT in VASP 6.6.1, in r²SCAN, RPBE and PBEsol, all on that one structure, with a cutoff of 450 eV, real-space projectors, Gaussian smearing of 0.15 eV, a shifted 3×3 mesh, and the Coulomb kernel cut off across the vacuum. The PAW files are Ir, O, Mo_sv and Cl_GW. Each energy is the difference of two self-consistent total energies, with and without the hole (ΔSCF). The hole is spherical and has no spin, and the rest of the core is frozen. The runs have no spin. The electron goes to the Fermi level. Our own classical correction, for a charge and its mirror image with the calculated dipole, takes out the repulsion of the hole's periodic images. Charges are Bader's, from critic2, and count the hole's own. They're only a rough guide to a shift, since a hole makes its atom's basin swell, and the border between two atoms of one element moves easily. So a species' gain of Bader electrons overstates what the hole draws from the slab, most of all where its atom is bonded to the surface. A bond here is a distance within about 0.4 Å of the sum of two covalent radii.", "scale": "The calculation gives only differences, so each functional is made to match one measured line of each element, which no shift depends on: Mo 3d5/2 at 227.9 eV from the Fermi level in molybdenum (as given by the X-Ray Data Booklet); Cl 2p3/2 at 207.39 eV in HCl gas (as given by Beach, 1985); O 1s at 539.9 eV in H2O gas (as given by Ozaki et al., 2016); Ir 4f7/2 at 60.8 eV from the Fermi level in iridium (as given by the X-Ray Data Booklet).", "known_errors": "Our lab check was on faces of metals, clean and with atoms or small molecules. r²SCAN missed 19 measured shifts of the substrate's own top atoms by 0.07 eV on average, or 20% of their mean size (RPBE by 0.06 eV and PBEsol by 0.06 eV), and by 0.1 at most, and had the right sign in 15 of the 15 of 0.2 eV or more. It missed 34 binding energies by 0.20 eV on average, or 0.05% (RPBE by 0.26 eV and PBEsol by 0.27 eV), and by 0.7 at most. In a change of those from one species or surface to another it missed by 0.29 eV, or 23% of the changes' mean size. That met our own marks. It had no case like this one, with such a species on this sort of substrate, so these values' errors may be larger. A transition metal's own line in a compound is less sure: r²SCAN missed 6 measured shifts of Ti, Cr, Fe and Co between gases by 0.45 eV on average, or 18% (HSE06 by 0.30 eV). The scale of Mo is set in a metallic crystal, and carries over to other materials less well. On such scales r²SCAN's binding energies of gases were off from measurements by -0.1 to +0.1 eV for Sn, -1.2 to -0.3 eV for Ti, -1.1 to -0.3 eV for Cr, +0.3 to +0.4 eV for Fe and +0.2 to +0.9 eV for Co (at most 0.3%), and no other element was tested. A distance between such a line and another element's has that error too, and shifts between like compounds should be surer. On the molecules by which we chose the PAW files, r²SCAN's shifts differed on average from those of all-electron PySCF, whose whole core relaxes, by 0.17 eV for Mo (3%; 4 molecules; 0.04 eV in the final-state part alone), 0.09 eV for Cl (3%; 7 molecules; 0.03 eV in the final-state part alone) and 0.03 eV for O (2%; 8 molecules; 0.05 eV in the final-state part alone). No all-electron calculation has tested the frozen core of Ir. In tests on Al, Cu or Ru, a line moved by 0.02 eV on average and 0.07 at most with the holes twice as far apart, at the same coverage (6 holes, in PBEsol); by 0.01 eV on average and 0.02 at most with a finer k-mesh (6 holes, in PBEsol); by 0.04 eV on average and 0.14 at most with a cutoff of 600 eV and exact projectors (6 holes, in r²SCAN). At the top of a tall species the holes' distance moved one by 0.11 eV. No thicker slab of a metal was tested. No shift of a surface species from a free molecule was checked against measurements, and such a one also has the error of the face's vacuum level. The lines are for this coverage, and include the field of the species in the other cells. In three PBEsol tests outside metals, a quarter of the coverage moved a line by 0.14 to 0.37 eV, or 14 to 27% of the species' change to the vacuum level. A line also depends on its structure: bonds 0.02 Å shorter moved one molecule's Hf 4f by 0.22 eV.", "doubts_on_the_structure": ["It counts as whole, but has 1 Mo–Cl bond stretched by over 18%, and so has gone part of the way to a reaction."], "substrate": {"about": "Its own lines are of a hole in a supercell of 64 atoms of the bulk crystal, at the slab's calculated lattice. The scales' crystals have lattices of their own, so even a pure metal's line can differ a little from the one that sets its scale.", "binding_energy_eV": {"Ir 4f7/2": {"r²SCAN": 60.81, "RPBE": 60.81, "PBEsol": 60.81}}, "clean_face's_work_function_eV": {"r²SCAN": 5.71, "RPBE": 5.47, "PBEsol": 5.73}, "work_function_with_the_species_in_r²SCAN_eV": 6.46}, "lines": [{"line": "Mo 3d5/2", "atom": "Mo1", "which_is": "Mo in MoOCl4, bonded to O and 4 Cl, and to O of the surface", "atoms_like_it_with_itself": 1, "bond_lengths_ang": {"O": [1.67], "Cl": [2.26, 2.3, 2.62, 2.86], "surface O": [1.79]}, "height_over_the_clean_face's_outermost_heavy_atom_ang": 2.4, "binding_energy_eV": {"r²SCAN": 230.36, "RPBE": 230.13, "PBEsol": 230.06}, "shifts": [{"from": "free MoOCl4's Mo bonded to O and 4 Cl", "eV": {"r²SCAN": -4.0, "RPBE": -3.96, "PBEsol": -3.74}, "initial-state_part_in_r²SCAN_eV": -1.19, "final-state_part_in_r²SCAN_eV": -2.81}], "in_r²SCAN": {"bader_charge_without_and_with_the_hole_e": [2.43, 2.01], "species'_gain_of_bader_electrons_with_the_hole": 1.07, "correction_for_the_hole's_images_already_included_eV": 0.0}}, {"line": "Cl 2p3/2", "atom": "Cl2", "which_is": "Cl in MoOCl4, bonded to Mo, and to Ir of the surface", "atoms_like_it_with_itself": 1, "bond_lengths_ang": {"Mo": [2.86], "surface Ir": [2.33]}, "height_over_the_clean_face's_outermost_heavy_atom_ang": 1.1, "binding_energy_eV": {"r²SCAN": 197.29, "RPBE": 197.41, "PBEsol": 197.48}, "shifts": [{"from": "free MoOCl4's Cl bonded to Mo", "eV": {"r²SCAN": -2.79, "RPBE": -2.81, "PBEsol": -2.6}, "initial-state_part_in_r²SCAN_eV": -0.49, "final-state_part_in_r²SCAN_eV": -2.3}], "in_r²SCAN": {"bader_charge_without_and_with_the_hole_e": [-0.43, 0.04], "species'_gain_of_bader_electrons_with_the_hole": 0.63, "correction_for_the_hole's_images_already_included_eV": -0.01}}, {"line": "Cl 2p3/2", "atom": "Cl3", "which_is": "Cl in MoOCl4, bonded to Mo, and to Ir of the surface", "atoms_like_it_with_itself": 1, "bond_lengths_ang": {"Mo": [2.62], "surface Ir": [2.39]}, "height_over_the_clean_face's_outermost_heavy_atom_ang": 1.1, "binding_energy_eV": {"r²SCAN": 197.81, "RPBE": 197.9, "PBEsol": 197.96}, "shifts": [{"from": "free MoOCl4's Cl bonded to Mo", "eV": {"r²SCAN": -2.27, "RPBE": -2.31, "PBEsol": -2.12}, "initial-state_part_in_r²SCAN_eV": 0.08, "final-state_part_in_r²SCAN_eV": -2.35}], "in_r²SCAN": {"bader_charge_without_and_with_the_hole_e": [-0.44, 0.03], "species'_gain_of_bader_electrons_with_the_hole": 0.63, "correction_for_the_hole's_images_already_included_eV": -0.01}}, {"line": "O 1s", "atom": "O4", "which_is": "O in MoOCl4, bonded to Mo", "atoms_like_it_with_itself": 1, "bond_lengths_ang": {"Mo": [1.67]}, "height_over_the_clean_face's_outermost_heavy_atom_ang": 3.0, "binding_energy_eV": {"r²SCAN": 529.85, "RPBE": 529.89, "PBEsol": 529.99}, "shifts": [{"from": "free MoOCl4's O bonded to Mo", "eV": {"r²SCAN": -3.55, "RPBE": -3.57, "PBEsol": -3.39}, "initial-state_part_in_r²SCAN_eV": -1.29, "final-state_part_in_r²SCAN_eV": -2.26}], "in_r²SCAN": {"bader_charge_without_and_with_the_hole_e": [-0.69, -0.53], "species'_gain_of_bader_electrons_with_the_hole": 0.86, "correction_for_the_hole's_images_already_included_eV": -0.02}}, {"line": "Cl 2p3/2", "atom": "Cl5", "which_is": "Cl in MoOCl4, bonded to Mo", "atoms_like_it_with_itself": 1, "bond_lengths_ang": {"Mo": [2.3]}, "height_over_the_clean_face's_outermost_heavy_atom_ang": 3.9, "binding_energy_eV": {"r²SCAN": 197.28, "RPBE": 197.4, "PBEsol": 197.43}, "shifts": [{"from": "free MoOCl4's Cl bonded to Mo", "eV": {"r²SCAN": -2.79, "RPBE": -2.81, "PBEsol": -2.64}, "initial-state_part_in_r²SCAN_eV": -0.96, "final-state_part_in_r²SCAN_eV": -1.83}], "in_r²SCAN": {"bader_charge_without_and_with_the_hole_e": [-0.47, 0.06], "species'_gain_of_bader_electrons_with_the_hole": 0.81, "correction_for_the_hole's_images_already_included_eV": -0.11}}, {"line": "Cl 2p3/2", "atom": "Cl6", "which_is": "Cl in MoOCl4, bonded to Mo", "atoms_like_it_with_itself": 1, "bond_lengths_ang": {"Mo": [2.26]}, "height_over_the_clean_face's_outermost_heavy_atom_ang": 3.2, "binding_energy_eV": {"r²SCAN": 197.77, "RPBE": 197.87, "PBEsol": 197.88}, "shifts": [{"from": "free MoOCl4's Cl bonded to Mo", "eV": {"r²SCAN": -2.31, "RPBE": -2.35, "PBEsol": -2.2}, "initial-state_part_in_r²SCAN_eV": -0.57, "final-state_part_in_r²SCAN_eV": -1.74}], "in_r²SCAN": {"bader_charge_without_and_with_the_hole_e": [-0.44, 0.09], "species'_gain_of_bader_electrons_with_the_hole": 0.73, "correction_for_the_hole's_images_already_included_eV": -0.08}}, {"line": "Ir 4f7/2", "atom": "Ir7", "which_is": "surface Ir bonded to 9 Ir, and to Cl of the species", "atoms_like_it_with_itself": 2, "bond_lengths_ang": {"Ir": "2.68 to 2.75", "species Cl": [2.33]}, "height_over_the_clean_face's_outermost_heavy_atom_ang": -1.2, "binding_energy_eV": {"r²SCAN": 60.53, "RPBE": 60.54, "PBEsol": 60.56}, "shifts": [{"from": "the substrate's own line", "eV": {"r²SCAN": -0.28, "RPBE": -0.26, "PBEsol": -0.25}, "initial-state_part_in_r²SCAN_eV": -0.31, "final-state_part_in_r²SCAN_eV": 0.03}], "in_r²SCAN": {"bader_charge_without_and_with_the_hole_e": [0.13, -0.05], "range_of_the_like_atoms'_initial-state_shifts_from_this_one_eV": [0.0, 0.17], "correction_for_the_hole's_images_already_included_eV": 0.0}}, {"line": "O 1s", "atom": "O8", "which_is": "surface O bonded to Ir, and to Mo of the species", "atoms_like_it_with_itself": 1, "bond_lengths_ang": {"Ir": [1.97], "species Mo": [1.79]}, "height_over_the_clean_face's_outermost_heavy_atom_ang": 0.7, "binding_energy_eV": {"r²SCAN": 529.91, "RPBE": 529.95, "PBEsol": 530.16}, "in_r²SCAN": {"bader_charge_without_and_with_the_hole_e": [-0.9, -0.65], "correction_for_the_hole's_images_already_included_eV": -0.01}}], "agreement_of_the_functionals": {"shifts_whose_sign_they_agree_on": 7, "shifts_whose_sign_they_disagree_on": 0, "their_mean_span": "0.17 eV, or 7% of the shifts' mean size"}, "clean_face's_top_atoms'_binding_energies_in_r²SCAN_eV": ["O bonded to 3 Ir, 0.0 Å deep: 530.22", "Ir bonded to O and 9 Ir, 1.2 Å deep: 60.71", "Ir bonded to 9 Ir, 1.3 Å deep: 60.08", "Ir bonded to 12 Ir, 3.4 Å deep: 60.88"], "structure": {"about": "In Å, with z along the outward normal. The atoms with lines are numbered, and the rest of the species and the slab's nearest atoms follow.", "cell_ang": [[10.844, 0.0, 0.0], [-5.422, 9.391, 0.0], [0.0, 0.0, 22.0]], "atoms": ["Mo1 0.00 0.00 0.00", "Cl2 -1.78 -1.83 -1.27", "Cl3 1.54 -1.71 -1.25", "O4 1.29 0.85 0.62", "Cl5 -0.07 -1.76 1.49", "Cl6 -1.82 1.04 0.85", "Ir7 -1.58 -1.77 -3.59", "O8 -0.12 0.66 -1.66", "Ir -0.21 0.60 -3.62", "Ir 1.17 -1.78 -3.61", "Ir -0.23 -0.99 -5.77", "Ir -1.57 -3.32 -5.82", "Ir -2.92 -0.99 -5.83", "Ir -3.00 -4.10 -3.60", "Ir -4.32 -1.83 -3.60", "Ir -0.18 -4.13 -3.62", "Ir -2.93 0.63 -3.61", "O -4.31 -0.21 -2.38", "O -1.60 -4.89 -2.37", "Ir 1.14 2.91 -3.68", "Ir -1.59 2.90 -3.61", "Ir 3.83 -1.74 -3.68", "Ir 2.53 0.61 -3.69", "Ir 2.46 -4.12 -3.61"]}, "run_times": ["the ground state of a slab in VASP, in PBEsol and then RPBE and then r²SCAN (74 atoms): 2,516 s on 16 vCPUs (Intel Xeon).", "a core hole of a slab in VASP, in PBEsol and then RPBE and then r²SCAN, 8 runs (74 atoms): 1,836 to 2,684 s each on 16 vCPUs (AMD EPYC, Intel Xeon)."]}